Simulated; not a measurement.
{"formula": "C2H6MnO6", "space_group": "P2_1/c", "property": "electric field gradients and quadrupole couplings", "method": {"name": "r²SCAN+U+rVV10 (U = 1.7 eV on Mn)", "program": "dft", "known_error": "In our tests on 74 crystals, none a known magnet or with a U, 83 quadrupole couplings lay typically 10% from the measured ones, but small ones can be far off, and in four salts with nearly degenerate d orbitals Fe's Mössbauer splittings were mostly 1.6 to 3 times too large."}, "notes": ["The gradients are for atoms at rest. Vzz is the tensor's principal value of largest size. A coupling is the size of eQVzz/h, for the isotope's tabulated quadrupole moment Q (Stone, IAEA, INDC(NDS)-0833, 2021). A site's number counts its element's sites in the structure's order.", "The gradients are those of the magnetic state, whose order, uneven filling of the orbitals or slight distortion can give a site a gradient or an asymmetry that the structure's symmetry forbids. Where it makes a site's atoms differ, the largest is given. An NQR line leaves out the hyperfine field of that order, which would split it.", "Our tests had no ²H. Where water or a CH₃, NH₃ or NH₄ group turns, a measured coupling is an average, and can be far smaller.", "The remaining notes are on the crystal's structure and ground state.", "In our tests on oxides of divalent Mn or Ni, the gap in r²SCAN with a U was mostly too narrow, by up to 1.8 eV.", "r²SCAN+U+rVV10 can choose the wrong magnetic order, or give one to a crystal that really has none."], "caution": "Some of these results are doubtful; see the notes after them.", "structure": {"cell": {"a": 8.724, "b": 7.045, "c": 9.565, "beta": 98}, "sites": [["Mn", "2a", 0, 0, 0], ["Mn", "2d", 0.5, 0, 0.5], ["H", "4e", 0.0441, 0.1516, 0.2777], ["H", "4e", 0.1658, 0.0424, 0.624], ["H", "4e", 0.2086, 0.1027, 0.2347], ["H", "4e", 0.262, 0.6282, 0.4496], ["H", "4e", 0.2988, 0.088, 0.9815], ["H", "4e", 0.4031, 0.7572, 0.7494], ["C", "4e", 0.1658, 0.5974, 0.0726], ["C", "4e", 0.481, 0.1902, 0.2083], ["O", "4e", 0.0566, 0.7092, 0.0867], ["O", "4e", 0.0999, 0.1253, 0.1971], ["O", "4e", 0.2262, 0.002, 0.9249], ["O", "4e", 0.2759, 0.6361, 0.0041], ["O", "4e", 0.4111, 0.088, 0.2866], ["O", "4e", 0.4261, 0.2624, 0.5845]], "relaxed_in": "r²SCAN+U+rVV10 (U = 1.7 eV on Mn)", "starting_structure": "a measured one from the Crystallography Open Database"}, "values": {"sites": {"Mn1": {"Vzz_1e21_V_per_m2": 2.54, "asymmetry": 0.48, "Vzz_axis": "at 85° to its shortest bond (to O)", "isotope": "55Mn", "quadrupole_coupling_size_MHz": 20.3, "highest_NQR_line_MHz": 5.83}, "Mn2": {"Vzz_1e21_V_per_m2": -0.92, "asymmetry": 0.56, "Vzz_axis": "at 23° to its shortest bond (to O)", "isotope": "55Mn", "quadrupole_coupling_size_MHz": 7.36, "highest_NQR_line_MHz": 2.1}, "H1": {"Vzz_1e21_V_per_m2": 3.2, "asymmetry": 0.14, "isotope": "2H", "quadrupole_coupling_size_MHz": 0.221, "highest_NQR_line_MHz": 0.174}, "H2": {"Vzz_1e21_V_per_m2": 2.45, "asymmetry": 0.06, "isotope": "2H", "quadrupole_coupling_size_MHz": 0.169, "highest_NQR_line_MHz": 0.13}, "H3": {"Vzz_1e21_V_per_m2": 3.45, "asymmetry": 0.14, "isotope": "2H", "quadrupole_coupling_size_MHz": 0.239, "highest_NQR_line_MHz": 0.187}, "H4": {"Vzz_1e21_V_per_m2": 3.17, "asymmetry": 0.1, "isotope": "2H", "quadrupole_coupling_size_MHz": 0.219, "highest_NQR_line_MHz": 0.17}, "H5": {"Vzz_1e21_V_per_m2": 3.32, "asymmetry": 0.11, "isotope": "2H", "quadrupole_coupling_size_MHz": 0.229, "highest_NQR_line_MHz": 0.178}, "H6": {"Vzz_1e21_V_per_m2": 2.54, "asymmetry": 0.05, "isotope": "2H", "quadrupole_coupling_size_MHz": 0.175, "highest_NQR_line_MHz": 0.134}, "C1": {"Vzz_1e21_V_per_m2": 4.39, "asymmetry": 0.58}, "C2": {"Vzz_1e21_V_per_m2": 4.34, "asymmetry": 0.51}, "O1": {"Vzz_1e21_V_per_m2": -11.5, "asymmetry": 0.64, "isotope": "17O", "quadrupole_coupling_size_MHz": 7.1, "highest_NQR_line_MHz": 1.99}, "O2": {"Vzz_1e21_V_per_m2": -13.7, "asymmetry": 0.68, "isotope": "17O", "quadrupole_coupling_size_MHz": 8.49, "highest_NQR_line_MHz": 2.37}, "O3": {"Vzz_1e21_V_per_m2": -11.7, "asymmetry": 0.89, "isotope": "17O", "quadrupole_coupling_size_MHz": 7.24, "highest_NQR_line_MHz": 1.95}, "O4": {"Vzz_1e21_V_per_m2": -11.3, "asymmetry": 0.72, "isotope": "17O", "quadrupole_coupling_size_MHz": 6.97, "highest_NQR_line_MHz": 1.93}, "O5": {"Vzz_1e21_V_per_m2": -11.4, "asymmetry": 0.6, "isotope": "17O", "quadrupole_coupling_size_MHz": 7.05, "highest_NQR_line_MHz": 1.99}, "O6": {"Vzz_1e21_V_per_m2": -11.9, "asymmetry": 0.6, "isotope": "17O", "quadrupole_coupling_size_MHz": 7.39, "highest_NQR_line_MHz": 2.09}}}, "ground_state": {"method": "r²SCAN+U+rVV10", "program": "dft", "energy_above_hull_meV_per_atom": 89, "magnetic_order": "antiferromagnetic"}, "notes_on_the_results": {"notes": ["By Löwdin's projections, Mn1's d orbitals hold 5.19 electrons, and dxy + dx²−y² − (dxz + dyz)/2 − dz² is +0.01, with z along the axis of Vzz; Mn2's d orbitals hold 5.20 electrons, and dxy + dx²−y² − (dxz + dyz)/2 − dz² is 0.00, with z along the axis of Vzz. These counts move charge from anions to cations, so they compare only between sites with like neighbours, and to about 0.03 electron. A positive imbalance makes Vzz more positive, but uneven p orbitals, which aren't counted, often outweigh it.", "Where the asymmetry is near 1, Vzz's sign and axis say little."]}, "run_times": {"this_property": ["r²SCAN+U+rVV10 single point with electric field gradients (60 atoms, 72 k-points, spin-polarised): 87 s on 16 vCPUs (AMD EPYC).", "r²SCAN+U+rVV10 single point (60 atoms, 72 k-points, spin-polarised): 2.0 min on 16 vCPUs (AMD EPYC).", "Together these used 56 vCPU-minutes."]}}